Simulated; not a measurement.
{"formula": "TlCl2", "space_group": "I4_1/a", "property": "lattice thermal conductivity", "of": {"temperature_K": 300}, "method": {"name": "the phonons' Boltzmann equation with three-phonon, four-phonon and isotope scattering, and wave-like tunnelling between branches, on forces from r²SCAN+rVV10", "program": "The DFT code, phono3py 4.13 and FourPhonon 1.3, with our own scripts for the force constants", "known_error": "In our tests near 300 K, some in PBEsol, crystals that were too anharmonic for this method or had imaginary modes came out at 0.3 to 4 times the measured value."}, "notes": ["An element's sites are numbered in the order in which the structure lists them.", "Wavevectors q are in the reciprocal axes of the conventional cell.", "The vibrations are calculated without spin–orbit coupling, which can shift them with such heavy atoms.", "The remaining notes are on the crystal's structure and ground state.", "The gap of a halide in r²SCAN+rVV10 is typically 25 to 35% too narrow, by our tests."], "caution": "Some of these results are doubtful; see the notes after them.", "values": {"conductivity_W_per_m_K": null}, "structure": {"origin_choice": 2, "cell": {"a": 6.975, "c": 15.058}, "sites": [["Tl", "4a", 0, 0.25, 0.125], ["Tl", "4b", 0, 0.25, 0.625], ["Cl", "16f", 0.1708, 0.0082, 0.2141]], "relaxed_in": "r²SCAN+rVV10", "starting_structure": "a calculated one from the Materials Project"}, "ground_state": {"method": "r²SCAN+rVV10", "program": "dft", "energy_above_hull_meV_per_atom": 12, "magnetic_order": "none"}, "notes_on_the_results": {"notes": ["The conductivity isn't settled, since at 300 K the calculated widths of its phonons are on average 16.0% of their frequencies, counting none as over 100%, and we trust this perturbation theory only up to 8%. Without four-phonon scattering, whose calculated rates are unsure once they are so high, the mean width would be 7.9%. The fitted force constants give no imaginary phonon.", "The solution itself came to 0.28 W/(m K), as a mean over directions. That and the figures below may be far off, and count as no values. In our tests, crystals that were too anharmonic mostly came out at 0.4 to 0.9 times their measured conductivities, but CuI at 4 times. The force constants were fitted to the forces in 118 randomly displaced supercells, with Born charges found by perturbation theory with r²SCAN.", "By direction, the solution came to 0.29 W/(m K) in the plane of a and b, and 0.24 along c.", "The heat capacity is 1.31 MJ/(m³ K). In displacements as large as classical thermal motion's, the cubic forces are 27% of the harmonic ones. The strongest bonds set that figure, which says little of a loosely held atom. Over all the modes, most of which carry little heat, the phonons' widths are on average 16.0% of their frequencies, and would be 7.9% without four-phonon scattering. Four-phonon collisions make 42% of the scattering of those that carry the heat.", "Half of the heat is carried by phonons below 15 cm⁻¹, and nine tenths below 80, in a spectrum that reaches 295 and whose widest gap runs from 137 to 258. Half is carried by free paths of over 6.8 nm, in modes that hold 0.41% of the heat capacity. Half is carried by phonons that are faster than 1.0 km/s, and half by those that live longer than 5.4 ps. These medians follow whichever modes still carry the heat, so more scattering can raise them.", "By frequency, in steps of 20 cm⁻¹ from zero, the shares of the heat are 64, 16, 8, 1, 2 and 3%, with 5% above 120. By branch, counted from the lowest at each wavevector, the first 6 carry 22, 25, 22, 2, 3 and 7%, and the other 30 together 20%.", "These are the 8 modes with the largest shares of the heat on this mesh of 810 wavevectors, each with its number of equivalent wavevectors, its frequency, speed and lifetime, and their joint share: branch 2 at q = (1/9, 0, 0), ×4, 6 cm⁻¹, 1.7 km/s, 37 ps, 9.5%; branch 3 at q = (1/9, 0, 0), ×4, 12 cm⁻¹, 2.3 km/s, 12 ps, 5.6%; branch 3 at q = (1/9, 0, 1/5), ×8, 16 cm⁻¹, 2.1 km/s, 6.7 ps, 4.2%; branch 1 at q = (1/9, 1/9, 0), ×4, 6 cm⁻¹, 1.6 km/s, 19 ps, 3.7%; branch 2 at q = (1/9, 0, 1/5), ×8, 8 cm⁻¹, 1.2 km/s, 17 ps, 3.5%; branch 3 at q = (0, 0, 1/5), ×2, 10 cm⁻¹, 2.2 km/s, 18 ps, 2.9%; branch 3 at q = (1/9, 1/9, 0), ×4, 18 cm⁻¹, 2.1 km/s, 7.7 ps, 2.6%; branch 1 at q = (1/9, 0, 0), ×4, 6 cm⁻¹, 1.1 km/s, 25 ps, 2.5%. The modes nearest Γ also stand for the longer waves that the mesh misses, so their shares, and those of the lowest frequencies, depend on the mesh. The four-phonon rates are sampled at random, so the lifetime and share of a mode that is scattered mostly that way can be far off.", "It would be 39% higher without four-phonon scattering, the same with one isotope of each element, and the same by relaxation times. Tunnelling between modes gives 55% of it, or 0.15 W/(m K), which is left out of the shares of the heat above. Our own correction for the longest sound waves, which phono3py's mesh samples poorly, gives 8% of the conductivity. In grains of 100 nm, whose walls scatter every phonon, it is 0.26 W/(m K), or 93% as much. That includes 0.15 W/(m K) of tunnelling, which was calculated again with the walls' scattering added to the modes' widths. Of the heat in those grains, tunnelling aside, half is carried below 16 cm⁻¹ and nine tenths below 91, and the lowest three branches carry 64%. With tunnelling, the conductivity within such a grain is 0.27 W/(m K) along a, 0.27 along b and 0.23 along c. Tunnelling isn't calculated again for the mean values without four-phonon scattering and with one isotope of each element, but is held at 0.15 W/(m K).", "By the fitted force constants, the lowest optical mode at Γ is 25 cm⁻¹, moving the atoms mostly along c, with 90% of its kinetic energy on Tl (54% on Tl1 and 36% on Tl2) and 10% on Cl; and the lowest mode of the waves that double the cell, at the zone-boundary point q = (0, 0, 1), is 17 cm⁻¹, moving the atoms mostly perpendicular to c, with 72% of its kinetic energy on Tl (40% on Tl2 and 32% on Tl1) and 28% on Cl. Under 40 cm⁻¹ the fit can be off by tens of cm⁻¹, and can hide a weak instability. A mode can be low because its atoms are heavy, so these shares needn't show which atom is held most loosely.", "At 300 K its phonons are strongly damped. Heat then also shifts their frequencies, which is left out, and can change the value by a third or more.", "A separate calculation of its harmonic spectrum, by frozen waves, found no imaginary mode at its own wavevectors."]}, "run_times": {"this_property": ["Drawing of randomly displaced supercells: 2 s on 4 vCPUs (AMD EPYC).", "r²SCAN+rVV10 single point, 82 runs: from 6 s (60 atoms, 2 k-points) to 18 s (60 atoms, 6 k-points) on 16 vCPUs (AMD EPYC), summing to 14 min.", "r²SCAN+rVV10 single point, 40 runs: from 14 s (36 atoms, 2 k-points) to 21 s (36 atoms, 4 k-points) on 4 vCPUs (AMD EPYC), summing to 13 min.", "r²SCAN DFPT permittivity and Born charges with their ground state (12 atoms, 4×4×4 k-mesh, further k-points of its own for the field's response): 9 s on 16 vCPUs (AMD EPYC).", "phono3py and FourPhonon, phonon Boltzmann transport with three-phonon scattering and randomly sampled four-phonon processes, after a fit of force constants to given forces (12 atoms, 810 three-phonon q-points): 3.7 min on 16 vCPUs (AMD EPYC).", "Together these used 5.5 vCPU-hours."]}}